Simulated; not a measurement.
{"material": "amorphous SiO₂/largely crystalline HfO₂ with an oxide layer of 75% Ta and 25% Cs", "family": "dipole layers between amorphous silica and largely crystalline hafnia", "design": {"dopant": "Ta", "codopant": "Cs", "share": 25}, "added_cations_1e14_per_cm2": {"Cs": 1.81, "Ta": 5.44}, "method": "Learned potentials made this structure. NEP89 quenched the two films, and PET-MAD relaxed them, and then, with every mass set to 25 u, melted the middle of the stack at 5000 K, held it at 3200 K for 4.5 ps, cooled it to 1400 K in 9 ps and then to 100 K, and relaxed it. r²SCAN at 500 eV (PAW, Γ point, dipole correction) then relaxed it for up to 12 steps, towards 0.12 eV/Å. Atoms tagged 0 stayed where the potentials put them, and those tagged 2 moved as one body. The undoped stacks' and crystalline oxides' values were calculated beforehand in the DFT code, with the same PAW files. A threshold shift is the vacuum step of a blank, which is the same stack with a layer of HfO₂, less this stack's.", "check_against_measurements": "This method missed its check: for six elements, differences between mean shifts were 0.32 V off, where 0.25 was allowed and predicting no change gives 0.44. That supports a large change's direction, and not its size. The other quantities are unchecked. No measured shift was compared for Cs.", "limits": "There is no silicon channel, gate metal or fixed charge, and the layer was put at the interface by hand. The potentials have no explicit long-range electrostatics. PET-MAD's energies favour large dipoles more than r²SCAN's do, so it probably exaggerates differences between layers. The slab's free faces can set its gap. The melt's height is fixed by an assumed volume for each oxide, which the added thickness mostly repeats.", "note": "This is one small glass. Its step scatters from glass to glass by 0.6 to 1.2 V, depending on the layer, so only the mean of many is a prediction. A state's shares are as the DFT code divides it among the atoms, and another division would give other shares.", "zero_of_the_shifts": "The blank only adds HfO₂ to HfO₂, which should shift nothing, yet its vacuum step lies 0.26 ± 0.05 V from that of the stack with no layer, for an unknown cause. So the zero of these shifts is unsure by about that much, and those from the blank were mostly more negative than the measured ones.", "threshold_shift_of_all_cells_V": {"mean": -0.837, "standard_error": 0.093, "cells": 128, "mean_from_the_stack_with_no_layer": -0.572}, "r2SCAN": {"vacuum_step_hafnia_less_silica_eV": 0.176, "slab_gap_eV": 3.905, "highest_filled_state_shares": {"Si": 0.0, "O": 0.95, "Hf": 0.04, "Ta": 0.01, "Cs": 0.0}, "lowest_empty_state_shares": {"Si": 0.04, "O": 0.4, "Hf": 0.08, "Ta": 0.47, "Cs": 0.01}, "threshold_shift_V": -1.572, "largest_force_left_eV_per_angstrom": 0.205, "dopants": {"Cs": {"effective_coordination_number": 5.41, "oxygen_bond_angstrom": 3.112, "share_of_its_oxygens_on_Si": 0.62, "share_of_its_oxygens_on_Hf": 0.23}, "Ta": {"effective_coordination_number": 5.26, "oxygen_bond_angstrom": 1.957, "share_of_its_oxygens_on_Si": 0.11, "share_of_its_oxygens_on_Hf": 0.82}}, "Si_O_Si_bridges": 46, "oxygens_on_one_Si": 4, "O_O_bonds": 0}, "structure_from_the_learned_potentials": {"cell_angstrom": [10.5, 10.5, 30.0], "elements": "Si O O Si O O O O O O O O O O Si O O O O Si O Si O Si O O O Si O O Si O Si Si O O O O O Si O O Si Si Si Si Si O O O O O O Si Si O O O Si Si Si Si O O O O O O Si Si O O O O Hf O O Hf Hf O O Hf O O O O O Hf Hf O O Hf Hf O O Hf O O O O O Hf O O O Hf Hf Hf O O Hf O O O Hf O O O O O O O O Hf O Hf Hf Hf Hf O O O O O O O O Hf Hf Hf Hf O O O O Ta O O Ta O O O O O O O O Ta O Cs O O Ta Cs Ta Ta O O", "tags": "100111110011010010000000101011011001100100010100000110010011110011111001221221222221111112221121211121212221121212221122112211212111221212221111111111111111111111111111", "positions_angstrom": [[5.403, 5.18, 9.996], [6.033, 1.217, 6.396], [3.886, 8.082, 8.712], [2.987, 3.294, 11.148], [1.742, 0.668, 12.059], [0.701, 6.409, 11.952], [10.41, 0.263, 9.933], [6.806, 4.515, 10.569], [4.447, 2.524, 8.123], [1.002, 2.716, 5.36], [2.086, 1.253, 14.58], [7.734, 2.26, 11.524], [8.086, 0.843, 8.082], [1.352, 7.803, 9.749], [3.244, 1.565, 8.652], [6.092, 9.52, 7.928], [1.543, 3.993, 11.416], [9.304, 9.105, 8.131], [6.905, 5.936, 6.125], [1.547, 9.244, 5.963], [5.449, 5.414, 8.375], [9.769, 4.477, 8.592], [0.288, 3.91, 7.492], [2.596, 6.413, 6.086], [6.893, 0.114, 12.832], [10.462, 9.365, 5.684], [7.969, 10.274, 10.419], [6.982, 0.121, 7.098], [3.385, 2.634, 12.573], [4.146, 4.284, 10.574], [2.14, 1.703, 5.974], [9.315, 4.446, 11.728], [4.64, 7.896, 11.498], [4.805, 9.402, 8.899], [7.857, 9.764, 6.03], [8.908, 3.357, 9.399], [3.009, 7.831, 11.682], [8.753, 5.523, 7.902], [1.642, 5.239, 5.488], [2.851, 1.186, 13.192], [5.622, 3.816, 6.224], [9.032, 7.354, 6.067], [8.516, 5.862, 6.338], [7.993, 0.666, 11.798], [4.952, 2.414, 6.572], [0.343, 0.038, 11.535], [9.152, 8.893, 6.496], [4.192, 6.049, 6.067], [2.104, 0.169, 5.422], [2.278, 7.878, 5.381], [9.487, 4.816, 5.477], [2.803, 2.083, 10.09], [0.518, 8.95, 11.88], [5.515, 5.344, 6.739], [2.284, 7.912, 8.464], [5.253, 6.605, 10.718], [2.138, 6.531, 7.641], [2.01, 1.713, 7.61], [8.99, 10.387, 9.123], [1.448, 7.739, 11.346], [0.3, 5.003, 11.233], [8.162, 3.65, 10.814], [3.814, 0.082, 8.49], [1.738, 9.137, 7.567], [0.138, 5.3, 9.668], [9.524, 0.516, 12.381], [5.135, 7.743, 13.032], [6.197, 1.435, 14.985], [5.748, 0.203, 14.031], [0.465, 4.179, 5.902], [3.65, 2.209, 5.625], [5.08, 9.201, 10.543], [7.274, 10.215, 24.574], [2.026, 3.204, 24.592], [7.06, 8.526, 20.453], [2.027, 10.208, 24.579], [4.47, 6.701, 24.64], [4.946, 6.732, 18.971], [5.899, 3.204, 23.1], [9.714, 3.208, 24.638], [7.274, 3.211, 24.568], [0.654, 10.209, 23.108], [9.716, 6.711, 24.631], [3.196, 10.036, 20.513], [8.553, 6.815, 20.37], [2.29, 3.455, 16.215], [6.174, 4.994, 19.048], [9.441, 3.329, 18.168], [7.451, 5.091, 20.57], [2.026, 6.711, 24.59], [4.47, 3.199, 24.635], [0.656, 3.21, 23.117], [4.979, 3.298, 19.086], [8.672, 3.59, 20.114], [10.039, 4.958, 22.822], [6.852, 8.739, 16.806], [2.062, 8.456, 22.628], [3.209, 0.023, 16.952], [6.567, 10.396, 20.995], [4.709, 7.852, 17.034], [7.311, 8.458, 22.623], [1.788, 8.375, 20.38], [10.037, 8.46, 22.816], [3.206, 6.708, 20.044], [2.066, 4.961, 22.635], [8.569, 8.459, 24.205], [3.318, 1.451, 24.213], [7.61, 1.66, 20.523], [0.859, 6.659, 21.03], [7.312, 4.966, 22.619], [1.934, 1.268, 20.424], [4.469, 10.201, 24.638], [0.695, 9.882, 16.417], [9.715, 10.209, 24.631], [8.565, 1.459, 24.202], [7.309, 1.459, 22.616], [6.23, 3.214, 20.991], [6.01, 6.713, 20.956], [10.038, 1.462, 22.818], [4.783, 1.452, 22.816], [3.093, 8.605, 14.981], [2.707, 8.715, 18.493], [4.788, 4.955, 22.825], [3.318, 8.451, 24.214], [8.076, 0.107, 16.813], [1.981, 4.956, 20.45], [8.566, 4.958, 24.205], [9.748, 10.346, 18.036], [5.9, 10.205, 23.105], [1.022, 3.125, 20.91], [7.87, 3.017, 17.022], [1.629, 6.892, 16.596], [2.062, 1.464, 22.628], [4.786, 8.452, 22.822], [0.755, 10.173, 21.002], [7.276, 6.71, 24.584], [8.535, 9.314, 19.325], [0.657, 6.709, 23.113], [5.905, 6.705, 23.11], [3.321, 4.952, 24.218], [1.746, 1.503, 16.542], [9.315, 5.426, 18.065], [3.742, 1.51, 19.214], [6.477, 1.841, 18.943], [5.072, 2.693, 17.084], [9.157, 7.235, 18.526], [4.033, 5.137, 17.913], [5.182, 8.728, 19.554], [4.088, 10.15, 18.735], [5.843, 9.416, 14.996], [8.87, 8.152, 16.867], [9.132, 1.419, 19.148], [0.259, 8.246, 18.845], [1.401, 4.74, 18.444], [4.274, 0.37, 13.331], [10.405, 2.147, 16.871], [1.186, 0.839, 18.602], [2.492, 5.154, 16.908], [7.016, 7.466, 18.445], [8.94, 7.812, 13.839], [5.741, 10.362, 17.629], [6.554, 7.092, 15.467], [4.748, 7.474, 15.0], [5.844, 4.132, 14.119], [6.592, 1.611, 16.921], [2.181, 8.747, 16.603], [3.784, 5.893, 15.265], [3.604, 3.889, 20.35]]}, "structure_after_r2SCAN": {"cell_angstrom": [10.5, 10.5, 30.0], "elements": "Si O O Si O O O O O O O O O O Si O O O O Si O Si O Si O O O Si O O Si O Si Si O O O O O Si O O Si Si Si Si Si O O O O O O Si Si O O O Si Si Si Si O O O O O O Si Si O O O O Hf O O Hf Hf O O Hf O O O O O Hf Hf O O Hf Hf O O Hf O O O O O Hf O O O Hf Hf Hf O O Hf O O O Hf O O O O O O O O Hf O Hf Hf Hf Hf O O O O O O O O Hf Hf Hf Hf O O O O Ta O O Ta O O O O O O O O Ta O Cs O O Ta Cs Ta Ta O O", "tags": "100111110011010010000000101011011001100100010100000110010011110011111001221221222221111112221121211121212221121212221122112211212111221212221111111111111111111111111111", "positions_angstrom": [[5.416, 5.24, 9.991], [6.033, 1.217, 6.396], [3.886, 8.082, 8.712], [2.972, 3.392, 11.063], [1.767, 0.731, 11.958], [0.722, 6.442, 11.932], [10.429, 0.273, 9.9], [6.804, 4.549, 10.55], [4.447, 2.524, 8.123], [1.002, 2.716, 5.36], [2.054, 1.548, 14.403], [7.744, 2.297, 11.476], [8.086, 0.843, 8.082], [1.352, 7.829, 9.746], [3.244, 1.565, 8.652], [6.092, 9.52, 7.928], [1.511, 4.033, 11.331], [9.304, 9.105, 8.131], [6.905, 5.936, 6.125], [1.547, 9.244, 5.963], [5.449, 5.414, 8.375], [9.769, 4.477, 8.592], [0.288, 3.91, 7.492], [2.596, 6.413, 6.086], [6.884, 0.222, 12.768], [10.462, 9.365, 5.684], [7.993, 10.29, 10.411], [6.982, 0.121, 7.098], [3.406, 2.783, 12.478], [4.108, 4.399, 10.493], [2.14, 1.703, 5.974], [9.309, 4.495, 11.703], [4.663, 7.963, 11.474], [4.805, 9.402, 8.899], [7.857, 9.764, 6.03], [8.916, 3.362, 9.391], [3.034, 7.838, 11.644], [8.753, 5.523, 7.902], [1.642, 5.239, 5.488], [2.852, 1.334, 13.068], [5.622, 3.816, 6.224], [9.032, 7.354, 6.067], [8.516, 5.862, 6.338], [8.024, 0.712, 11.773], [4.952, 2.414, 6.572], [0.361, 0.076, 11.514], [9.152, 8.893, 6.496], [4.192, 6.049, 6.067], [2.104, 0.169, 5.422], [2.278, 7.878, 5.381], [9.487, 4.816, 5.477], [2.797, 2.148, 10.05], [0.539, 8.992, 11.889], [5.515, 5.344, 6.739], [2.284, 7.912, 8.464], [5.302, 6.664, 10.717], [2.138, 6.531, 7.641], [2.01, 1.713, 7.61], [9.004, 10.394, 9.122], [1.462, 7.784, 11.346], [0.286, 5.058, 11.201], [8.163, 3.686, 10.799], [3.814, 0.082, 8.49], [1.738, 9.137, 7.567], [0.11, 5.357, 9.638], [9.554, 0.591, 12.341], [5.192, 7.916, 12.98], [6.172, 1.829, 14.749], [5.734, 0.52, 13.911], [0.465, 4.179, 5.902], [3.65, 2.209, 5.625], [5.09, 9.254, 10.516], [7.187, 10.867, 24.235], [1.94, 3.856, 24.252], [6.975, 9.159, 20.139], [1.94, 10.861, 24.24], [4.383, 7.353, 24.301], [4.83, 7.283, 18.733], [5.812, 3.856, 22.761], [9.627, 3.86, 24.298], [7.187, 3.863, 24.228], [0.567, 10.861, 22.768], [9.629, 7.363, 24.292], [3.2, 10.733, 20.227], [8.475, 7.477, 20.124], [2.171, 3.921, 15.87], [6.048, 5.589, 18.736], [9.607, 3.909, 18.008], [7.377, 5.732, 20.224], [1.939, 7.363, 24.251], [4.383, 3.851, 24.296], [0.569, 3.862, 22.777], [4.906, 3.851, 18.798], [8.584, 4.209, 19.797], [9.952, 5.611, 22.483], [6.937, 9.384, 16.627], [1.976, 9.109, 22.288], [3.221, 0.446, 16.645], [6.489, 11.04, 20.644], [4.404, 8.296, 16.861], [7.224, 9.11, 22.283], [1.675, 9.082, 20.13], [9.95, 9.112, 22.477], [3.165, 7.17, 19.824], [1.979, 5.613, 22.295], [8.482, 9.111, 23.865], [3.231, 2.104, 23.874], [7.586, 2.3, 20.231], [0.779, 7.282, 20.662], [7.225, 5.619, 22.279], [2.071, 2.044, 20.119], [4.382, 10.853, 24.299], [0.719, 10.359, 16.224], [9.628, 10.861, 24.291], [8.478, 2.111, 23.862], [7.222, 2.112, 22.277], [6.134, 3.853, 20.651], [5.943, 7.315, 20.638], [9.951, 2.114, 22.478], [4.696, 2.104, 22.477], [3.027, 8.949, 14.735], [2.636, 9.26, 18.306], [4.701, 5.607, 22.486], [3.231, 9.103, 23.874], [8.096, 0.704, 16.534], [1.881, 5.522, 20.131], [8.479, 5.611, 23.866], [9.785, 10.985, 17.777], [5.813, 10.857, 22.766], [0.812, 3.775, 20.61], [8.002, 3.582, 16.774], [1.516, 7.318, 16.404], [1.975, 2.116, 22.289], [4.699, 9.105, 22.483], [0.741, 10.846, 20.682], [7.189, 7.362, 24.245], [8.378, 9.93, 18.913], [0.57, 7.362, 22.774], [5.818, 7.357, 22.771], [3.234, 5.604, 23.879], [1.739, 1.958, 16.333], [9.225, 6.044, 17.86], [3.773, 2.076, 18.716], [6.483, 2.469, 18.636], [5.168, 3.371, 16.742], [9.103, 7.853, 18.295], [3.786, 5.551, 17.833], [5.097, 9.264, 19.291], [4.061, 10.685, 18.439], [5.756, 9.776, 14.926], [8.874, 8.714, 16.587], [9.18, 2.014, 18.963], [0.162, 8.962, 18.601], [1.146, 5.037, 18.122], [4.278, 0.55, 13.169], [10.368, 2.498, 16.671], [1.27, 1.446, 18.369], [2.402, 5.589, 16.626], [6.953, 8.038, 18.174], [9.2, 7.165, 14.193], [5.754, 10.938, 17.404], [6.485, 7.499, 15.474], [4.73, 7.844, 14.938], [5.645, 4.501, 13.893], [6.678, 2.239, 16.681], [2.181, 9.182, 16.384], [3.712, 6.246, 15.157], [3.309, 4.072, 20.065]]}, "run_times": ["melt and quench of 2 cells with the learned potential PET-MAD, 64 runs (168 atoms): 2,110 to 6,771 s each on 4 vCPUs (AMD EPYC, Intel Xeon).", "r²SCAN relaxation, 128 runs (168 atoms): 144 to 1,174 s each on 16 vCPUs (AMD EPYC, Intel Xeon).", "HSE06 single point, 4 runs (168 atoms): 467 to 1,101 s each on 16 vCPUs (AMD EPYC)."]}